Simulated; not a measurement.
{"formula": "Mn2FeAlO6", "space_group": "P1", "property": "magnetic ground state among collinear orders", "method": {"name": "r²SCAN+U (U = 1.7 eV on Mn and 2.5 eV on Fe)", "program": "dft", "known_error": "On oxides and halides with a U in our tests, it told rightly whether a magnet has a net moment or is an antiferromagnet in 158 of 184, missed measured ordered moments by 0.3 μB on average, and gave an order to 10 of 11 that really have none. Its competing phases and elements may have used one too. Put on one zero, their energies agreed within 0.13 meV per atom in nine of ten, but about one magnetic run in fifty ended in another state."}, "notes": ["The moments are spins alone, and a site's is that within a sphere whose radius is about 0.4 of its atom's shortest bond.", "A label such as Mn1 counts that element's sites, in the structure's order.", "In our tests on oxides, the gap in r²SCAN with a U missed measured ones by 0.5 eV on average, and was about as often too wide as too narrow."], "caution": "Some of these results are doubtful; see the notes after them.", "structure": {"cell": {"a": 4.959, "b": 5.019, "c": 5.295, "alpha": 64.91, "beta": 62.47, "gamma": 60.37}, "sites": [["Mn", "1a", 0, 0, 0], ["Mn", "1a", 0.5028, 0.5009, 0.4863], ["Fe", "1a", 0.7117, 0.7158, 0.8729], ["Al", "1a", 0.1971, 0.2043, 0.3928], ["O", "1a", 0.1113, 0.4195, 0.6695], ["O", "1a", 0.2864, 0.9336, 0.1867], ["O", "1a", 0.401, 0.8108, 0.6867], ["O", "1a", 0.5812, 0.29, 0.2014], ["O", "1a", 0.8166, 0.0947, 0.6999], ["O", "1a", 0.9038, 0.5673, 0.2156]], "relaxed_in": "r²SCAN+U (U = 1.7 eV on Mn and 2.5 eV on Fe)", "starting_structure": "a calculated one from the Alexandria database"}, "values": {"magnetic_order": "ferrimagnetic", "kind_of_order_is_decided_in_this_method": true, "net_moment_μB_per_formula_unit": 3.0, "magnetisation_T": 0.36, "site_moments_μB": {"Mn1": 3.4, "Mn2": 3.31, "Fe": -3.9, "O1": -0.09, "O2": -0.05, "O3": -0.14, "O4": -0.08, "O5": -0.13, "O6": -0.06}, "list_of_orders": [{"order": "the ground state's order (spins opposed in all of the Fe–Mn2 pairs at 2.78 Å, all of the Fe–Mn1 pairs at 2.91 Å, all at 2.94 Å, all at 3.02 Å, none of the Mn1–Mn2 pairs at 3.66 Å, none at 3.75 Å and none at 3.77 Å)", "energy_meV_per_magnetic_atom": -61}, {"order": "spins opposed in none of the Fe–Mn2 pairs at 2.78 Å, all of the Fe–Mn1 pairs at 2.91 Å, all at 2.94 Å, all at 3.02 Å, half of the Mn1–Mn2 pairs at 3.66 Å, none at 3.75 Å and none at 3.77 Å", "energy_meV_per_magnetic_atom": -50}, {"order": "spins opposed in all of the Fe–Mn2 pairs at 2.78 Å, all of the Fe–Mn1 pairs at 2.91 Å, none at 2.94 Å, none at 3.02 Å, half of the Mn1–Mn2 pairs at 3.66 Å, all at 3.75 Å and none at 3.77 Å", "energy_meV_per_magnetic_atom": -44}, {"order": "parallel spins", "energy_meV_per_magnetic_atom": 0}]}, "ground_state": {"method": "r²SCAN+U", "program": "dft", "energy_above_hull_meV_per_atom": 50}, "notes_on_the_results": {"notes": ["By their coarse meshes of k-points, the list's energies can be several meV off.", "Spins are opposed in all of the Fe–Mn2 pairs at 2.79 Å and in all of the Fe–Mn1 pairs at 2.87 Å.", "This is the lowest state found from 32 collinear starts. The list's distances and energies, per Mn or Fe atom, are from rougher runs with fewer k-points, on the structure relaxed from parallel spins. With the two compared states relaxed and with the full k-points, this state lies 65 meV per Mn or Fe atom below parallel spins. The list leaves out further states, from −39 up.", "The electrons with a U may settle in several states, and this is the lowest that a search found in this cell."]}}